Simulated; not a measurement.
{"material": "amorphous Hf₉₃Ti₇ oxide", "family": "amorphous high-κ oxides", "design": {"base": "Hf", "second": "Ti", "second_percent": 7, "third": null, "third_percent": 0, "fourth": null, "fourth_percent": 0, "nitrogen": 0}, "nominal_atomic_percent": {"Hf": 31.0, "O": 66.67, "Ti": 2.33}, "method": "One cell of this glass, which learned potentials quenched from the melt and DFT then relaxed. One cell's values scatter about the glass's. Springs kept the hot anions from pairing. So fast a quench leaves more disorder than a real glass has, and the composition may really crystallise or unmix. VASP then calculated the cells in r²SCAN+rVV10 at one k-point, without spin. A cell counts as relaxed if no force is over 0.15 eV/Å. A learned potential proposes how the ions follow a strain or a field, and directions in which it slides are pinned. That can leave one cell's modulus a fifth too high. The moduli are Voigt's averages, an upper bound. Neighbours are counted within 1.32 times the cation's usual distance to its three nearest anions, and their means are over the cations. The mean bond length averages each kind of bond's median. The formation energy is from the elements' crystals and molecules, whose runs had their own cutoff and k-meshes, with no correction. The electrons' responses are plain r²SCAN's. The spectrum is of independent electrons on a finer mesh, with the empty bands raised by HSE06's shift. Tauc's line is fitted where α is 30,000 to 200,000 per cm, and no gap is given where it ends well below the cells' lowest transitions. The index is at 633 nm, from ε∞ in a finite field, with that spectrum's dispersion.", "check_against_measurements": {"summary": "Against measurements on dense films and bulk glasses of oxides and oxynitrides, this method's mean error, and its root-mean-square error in a change, were: density 1% low and 5% (45 cases); Young's modulus 18% low and 21% (29 cases); index 1% high and 3% (34 cases); dielectric constant κ 3% low and 37% (76 cases); Tauc gap 13% low and 23% (31 cases, and 1 with no value). Over amorphous materials of all sorts, they were 1% high and 2% for 50 bond lengths, and 1% high and 13% for 53 coordination numbers. No formation energy or thermal conductivity was compared.", "properties": {"density": {"bar": "met", "least_change_taken_as_resolved": "12%"}, "Young's modulus": {"bar": "missed, with an error in a change of 21% (23% among films), against a bar of 11% and 64% for predicting no change", "least_change_taken_as_resolved": "26%"}, "refractive index": {"bar": "missed, with an error in a change of 4.1% among films, against a bar of 3.5% and 19% for predicting no change", "least_change_taken_as_resolved": "7%"}, "dielectric constant κ": {"bar": "missed, with an error in a change of 37% (45% among films), against a bar of 15% and 90% for predicting no change", "least_change_taken_as_resolved": "57%"}, "Tauc gap": {"bar": "missed, with an error in a change of 23%, against a bar of 9% and 39% for predicting no change", "least_change_taken_as_resolved": "26%"}, "mean bond length": {"bar": "missed, with an error in a change of 2.7% among films, against a bar of 2% and 22% for predicting no change", "least_change_taken_as_resolved": "4%"}, "mean coordination number": {"bar": "missed, with an error in a change of 13% (15% among films), against a bar of 10% and 69% for predicting no change", "least_change_taken_as_resolved": "17%"}}}, "atoms_in_the_cell": {"Hf": 31, "O": 66, "Ti": 2}, "density_g_per_cm3": 9.096, "youngs_modulus_gpa": 130.325, "mean_coordination": 6.333, "mean_bond_length_angstrom": 2.095, "formation_energy_ev_per_atom": -3.709, "bulk_modulus_gpa": 154.124, "shear_modulus_gpa": 47.946, "failures": [], "structure_from_the_learned_potential": {"cubic_cell_side_angstrom": 10.703, "positions_angstrom": {"Hf": [[9.177, 0.325, 4.583], [0.59, 4.66, 5.863], [7.135, 3.158, 8.987], [9.368, 1.137, 10.504], [8.857, 5.757, 3.666], [5.706, 5.858, 10.11], [6.8, 0.31, 6.854], [2.511, 2.237, 4.982], [3.276, 9.585, 5.143], [3.754, 1.865, 1.966], [4.083, 4.923, 2.243], [5.907, 7.412, 3.13], [7.172, 2.545, 1.897], [1.193, 10.377, 2.314], [1.007, 7.154, 2.608], [5.85, 7.485, 7.275], [2.024, 4.928, 10.48], [9.461, 5.146, 0.54], [0.585, 7.947, 10.015], [0.345, 2.963, 8.527], [3.268, 10.576, 10.049], [0.304, 2.888, 2.427], [8.649, 8.945, 1.645], [1.15, 10.441, 7.577], [6.507, 10.602, 0.118], [4.0, 2.538, 8.473], [10.441, 8.075, 6.089], [8.394, 8.652, 9.025], [2.722, 6.965, 7.359], [4.709, 4.531, 5.456], [5.876, 10.625, 3.761]], "O": [[9.12, 2.955, 1.19], [10.368, 8.795, 8.162], [1.846, 6.528, 9.141], [10.501, 6.951, 4.297], [3.959, 1.765, 10.453], [5.745, 6.387, 1.425], [5.873, 5.889, 6.276], [7.114, 6.88, 8.837], [9.762, 9.293, 10.615], [0.195, 0.937, 8.928], [7.553, 4.76, 10.454], [3.959, 0.765, 3.834], [3.833, 3.409, 3.786], [1.248, 3.745, 4.211], [6.797, 9.197, 2.464], [9.83, 2.063, 3.833], [8.246, 0.301, 1.312], [9.019, 6.911, 1.797], [4.949, 5.774, 3.856], [7.984, 0.008, 9.232], [9.537, 6.662, 9.622], [7.684, 4.469, 7.604], [9.327, 4.506, 5.225], [5.282, 4.092, 9.131], [5.165, 10.684, 5.832], [7.486, 10.067, 5.002], [2.304, 3.623, 8.947], [4.993, 9.797, 9.823], [7.037, 1.926, 10.624], [1.045, 2.812, 6.596], [2.857, 0.814, 8.273], [9.939, 9.776, 3.07], [10.286, 4.647, 7.748], [0.801, 6.517, 6.668], [7.311, 8.696, 0.048], [0.199, 3.962, 10.395], [5.941, 1.735, 8.072], [7.703, 4.131, 3.186], [0.255, 1.116, 1.123], [2.118, 0.426, 5.816], [2.932, 5.351, 6.216], [4.144, 8.211, 6.442], [2.605, 6.211, 2.744], [1.783, 8.718, 6.519], [7.048, 9.149, 7.515], [4.519, 6.828, 8.634], [0.701, 6.298, 0.676], [10.346, 4.873, 2.43], [3.857, 5.454, 0.238], [1.931, 9.29, 9.209], [1.768, 1.513, 3.115], [6.386, 3.366, 5.48], [1.86, 8.976, 3.718], [3.837, 2.861, 6.449], [5.614, 0.8, 1.821], [2.932, 0.012, 1.321], [7.292, 1.563, 3.687], [5.316, 3.357, 1.688], [7.516, 7.086, 4.145], [4.717, 8.863, 3.847], [8.792, 7.15, 6.808], [1.174, 8.651, 1.201], [10.312, 10.159, 5.979], [8.323, 1.577, 6.132], [2.419, 3.582, 1.467], [9.085, 2.617, 9.1]], "Ti": [[8.78, 5.774, 8.001], [7.971, 3.049, 4.911]]}}, "structure_relaxed_by_dft": {"cubic_cell_side_angstrom": 10.687, "positions_angstrom": {"Hf": [[9.169, 0.36, 4.574], [0.636, 4.665, 5.864], [7.137, 3.178, 8.959], [9.358, 1.141, 10.473], [8.837, 5.748, 3.673], [5.689, 5.858, 10.085], [6.807, 0.304, 6.862], [2.507, 2.223, 4.985], [3.28, 9.555, 5.136], [3.772, 1.825, 1.981], [4.092, 4.884, 2.24], [5.883, 7.386, 3.133], [7.198, 2.513, 1.911], [1.187, 10.357, 2.329], [0.961, 7.12, 2.574], [5.835, 7.457, 7.255], [2.011, 4.948, 10.493], [9.433, 5.143, 0.535], [0.563, 7.952, 9.979], [0.375, 2.968, 8.529], [3.248, 10.558, 10.025], [0.339, 2.902, 2.405], [8.63, 8.966, 1.627], [1.135, 10.44, 7.559], [6.455, 10.664, 0.029], [4.004, 2.546, 8.472], [10.434, 8.088, 6.06], [8.356, 8.635, 9.007], [2.708, 6.954, 7.348], [4.685, 4.503, 5.447], [5.892, 10.58, 3.775]], "O": [[9.121, 2.961, 1.188], [10.333, 8.792, 8.135], [1.847, 6.528, 9.144], [10.477, 6.951, 4.293], [4.039, 1.724, 10.439], [5.722, 6.369, 1.424], [5.834, 5.82, 6.315], [7.099, 6.865, 8.815], [9.716, 9.304, 10.562], [0.196, 0.942, 8.931], [7.528, 4.764, 10.424], [3.971, 0.757, 3.837], [3.823, 3.388, 3.78], [1.257, 3.741, 4.203], [6.874, 9.136, 2.583], [9.827, 2.088, 3.824], [8.193, 0.318, 1.28], [8.988, 6.915, 1.816], [4.871, 5.785, 3.868], [7.957, 0.035, 9.163], [9.506, 6.659, 9.595], [7.718, 4.461, 7.554], [9.331, 4.513, 5.23], [5.287, 4.11, 9.068], [5.163, 10.641, 5.839], [7.497, 10.059, 5.043], [2.324, 3.638, 8.965], [4.961, 9.762, 9.759], [7.048, 1.967, 10.6], [1.057, 2.799, 6.594], [2.822, 0.85, 8.281], [9.907, 9.796, 3.068], [10.317, 4.651, 7.745], [0.778, 6.533, 6.68], [7.259, 8.747, 0.055], [0.204, 3.957, 10.395], [5.938, 1.73, 8.079], [7.717, 4.11, 3.173], [0.245, 1.103, 1.13], [2.138, 0.417, 5.822], [2.871, 5.317, 6.201], [4.138, 8.137, 6.374], [2.571, 6.175, 2.615], [1.787, 8.713, 6.525], [7.016, 9.119, 7.511], [4.495, 6.834, 8.623], [0.647, 6.304, 0.647], [10.349, 4.892, 2.423], [3.88, 5.358, 0.223], [1.92, 9.272, 9.183], [1.767, 1.493, 3.126], [6.367, 3.345, 5.442], [1.841, 8.95, 3.72], [3.832, 2.854, 6.452], [5.628, 0.747, 1.825], [2.916, 10.684, 1.316], [7.32, 1.526, 3.699], [5.328, 3.308, 1.716], [7.436, 6.98, 4.215], [4.695, 8.852, 3.808], [8.77, 7.164, 6.782], [1.103, 8.647, 1.194], [10.317, 10.173, 5.965], [8.326, 1.597, 6.144], [2.401, 3.535, 1.466], [9.09, 2.641, 9.082]], "Ti": [[8.801, 5.774, 7.948], [7.982, 3.06, 4.931]]}}, "run_times": ["melt and quench on the learned potential PET-MAD-S 1.6, 4 runs (99 atoms): 3,669 to 5,099 s each on 4 vCPUs (AMD EPYC, Intel Xeon).", "r²SCAN+rVV10 relaxation in VASP, 6 runs (99 to 102 atoms): 439 to 1,669 s each on 16 vCPUs (AMD EPYC, Intel Xeon).", "r²SCAN response to a field in VASP, 4 runs (99 to 102 atoms): 797 to 1,464 s each on 16 vCPUs (AMD EPYC, Intel Xeon).", "r²SCAN+rVV10 force constants in VASP, 4 runs (99 to 102 atoms): 666 to 1,767 s each on 16 vCPUs (AMD EPYC, Intel Xeon).", "r²SCAN+rVV10 elastic constants in VASP, 6 runs (99 to 102 atoms): 1,008 to 3,268 s each on 16 vCPUs (AMD EPYC, Intel Xeon).", "HSE06 levels in VASP, 4 runs (99 to 102 atoms): 192 to 284 s each on 16 vCPUs (AMD EPYC, Intel Xeon).", "r²SCAN optical spectrum in VASP, 4 runs (99 to 102 atoms): 892 to 1,186 s each on 16 vCPUs (AMD EPYC).", "melt and quench on the learned potential PET-MAD-S 1.6 (with VASP's single points, to correct its pressure), 2 runs (102 atoms): 5,356 to 7,250 s each on 4 vCPUs (AMD EPYC)."]}